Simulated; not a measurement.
{"formula": "Ag2InAlTe4", "space_group": "I-4", "property": "point defect", "of": {"defect": "Ni on In's site"}, "method": {"name": "r²SCAN+rVV10 supercell at one k-point, searched from several starting structures in PBEsol, corrected for its size, and set against HSE06's band edges", "program": "VASP 6.6.1, with our DFT code for the band edges and the permittivity, and pydefect 0.10.1 for the correction", "known_error": "Twenty-nine levels of Ti to Cu, nearly all in tetrahedral semiconductors, were 0.2 eV from measured ones on average, but both in gaps of over 3.5 eV were 0.8 too high; formation energies were 0.5 eV off for Schottky and Frenkel pairs, nearly all in halides, and a like calculation of neutral oxygen vacancies was 0.8 eV off."}, "notes": ["Charges from +3 to −3 were calculated, in a supercell of 48 atoms whose images lie 11.9 Å apart. There, at one mean-value k-point, away from Γ, VASP relaxed 31 defect structures with PBEsol, and then, with r²SCAN+rVV10, the best at each charge that the defect held. A relaxation stops, often at its first step in the second functional, once it is predicted to gain under 4 meV more in the first or 8 meV in the second, and that gain is counted. One that runs out of steps may have up to 50 meV left. The size correction (after Kumagai and Oba) uses a static permittivity of 10.6 to 10.9 by axis.", "Where Ni has a partly filled d or f shell, its levels are less sure, since r²SCAN misplaces such a shell.", "The remaining notes are on the crystal's structure and ground state.", "r²SCAN+rVV10 puts Cu's and Ag's filled d levels too high, so such a compound's gap is typically 0.6 to 1.1 eV too narrow, and can close.", "With spin–orbit coupling a gap in r²SCAN+rVV10 is usually too narrow, so it needn't be nearer the real one than the gap without."], "caution": "Some of these results are doubtful; see the notes after them.", "values": {"host_band_gap_eV": 1.52, "stable_charges": [0, -1], "transition_levels": [{"charges": "0/-1", "above_valence_band_eV": 0.53, "below_conduction_band_eV": 0.99}], "formation_energy_with_fermi_level_at_valence_band_top_eV": {"+2": 1.74, "+1": 1.29, "0": 1.11, "-1": 1.64, "-2": 3.21, "-3": 5.63}, "formation_energy_with_fermi_level_in_mid_gap_eV": 0.88, "growth_for_these_energies": {"favours_the_defect": "most", "chemical_potentials_from_elements_at_0_K_eV": {"Ni": -0.24, "In": -0.81}, "in_equilibrium_with": ["elemental Ag", "solid AgAlTe₂ from the Materials Project", "solid NiTe₂ from the Materials Project"]}, "unpaired_electrons": {"0": 3, "-1": 2}, "capture_of_a_carrier": {"charge_before": 0, "captures": "electron", "zero_phonon_line_eV": 0.99, "relaxation_energy_eV": 0.15, "mean_phonon_energy_meV": 18, "huang_rhys_factor": 8.6, "classical_barrier_to_nonradiative_capture_eV": 1.15, "emission_peak_if_radiative_eV": 0.84, "emission_width_at_300_K_eV": 0.21}}, "structure": {"cell": {"a": 6.407, "c": 12.401}, "sites": [["Ag", "2a", 0, 0, 0], ["Ag", "2c", 0, 0.5, 0.25], ["In", "2b", 0, 0, 0.5], ["Al", "2d", 0, 0.5, 0.75], ["Te", "8g", 0.2374, 0.2584, 0.8693]], "relaxed_in": "r²SCAN+rVV10", "starting_structure": "a calculated one, made by putting other elements into a structure from the Materials Project or the Crystallography Open Database and relaxing it with the learned potential PET-OMat"}, "ground_state": {"method": "r²SCAN+rVV10", "program": "our DFT code", "energy_above_hull_meV_per_atom": 0, "magnetic_order": "none"}, "notes_on_the_results": {"notes": ["Aligned by the mean electrostatic potential, HSE06's valence-band top lies 0.29 eV below r²SCAN+rVV10's, and its conduction-band bottom 0.15 eV above r²SCAN+rVV10's, whose gap is 1.08 eV with the supercell's settings. These values leave out spin–orbit coupling, which narrows the ground state's gap by 0.18 eV. Unless it is said below, a deep level stays put while those edges move, so its depth changes by that edge's shift.", "No positive state was found to be stable in the gap (though the crossing (+1/0) lies only 0.17 eV inside the valence band).", "At a charge of −1, with two unpaired electrons and 73% of the atoms' spin on one Ni, it has 4 Te at 2.56 Å, where In had 4 Te at 2.80 Å. At a charge of 0, with three unpaired electrons and 53% of the atoms' spin on one Ni, it has 4 Te at 2.54 Å, where In had 4 Te at 2.80 Å.", "At a charge of 0 the defect can capture an electron from the conduction-band bottom, which frees 0.99 eV. The atoms then move, by 3.3 amu^½ Å in mass-weighted distance, and give 0.15 eV to phonons, so the emission peaks at 0.84 eV. Of that relaxation, 0.04 eV is the correction for the cell's size, mostly for the ions' polarisation beyond it. The motion and its forces are only those within the cell. By the forces that set off that motion, the phonons' mean energy is 18 meV, and so the Huang–Rhys factor is 8.6. That makes the band 0.12 eV wide at half its height in the cold, and 0.21 eV at 300 K. The two states' parabolas cross 1.2 eV up, which is the classical barrier to capture without light. Any error in HSE06's gap passes into these energies. Stiff modes rule the phonons' mean energy, so the Huang–Rhys factor is a lower bound. This isn't the light of a transition within Ni's own d or f shells, which wasn't calculated. In our tests in GaN, this method's emission peaks were 0.15 to 0.9 eV too low.", "These numbers aren't settled, and are only for information. With the Fermi level at the valence-band top, the formation energy came out at 1.69 eV at a charge of +3.", "At a charge of +2 and +1, where it isn't stable, the last carriers may be the band's own, which only so small a cell holds near the defect. The size correction reaches 1.6 eV, so the energy at a charge of −3 is less sure. Only the nearest neighbours are listed, so longer bonds may be left out."]}, "run_times": {"this_property": ["Our DFT code, r²SCAN single point, 2 runs (8 atoms): 15 s (36 k-points) and 30 s (144 k-points) on 4 vCPUs (Intel Xeon).", "Our DFT code, r²SCAN single point with band energies, 3 runs (8 atoms): from 8 s (36 k-points, bands at 3 k-points) to 37 s (36 k-points, bands at 49 k-points) on 4 vCPUs, summing to 64 s.", "Our DFT code, HSE06 single point with band energies (8 atoms, 75 k-points, bands at 3 k-points): 99 s on 16 vCPUs (AMD EPYC).", "Our DFT code, r²SCAN DFPT Γ-point phonons, permittivity and Born charges with their ground state (8 atoms, 5×5×5 k-mesh, 7×7×7 k-mesh for the density and further k-points of its own for the field's response): 2.3 min on 16 vCPUs (AMD EPYC).", "pydefect, finite-size charge corrections, 36 runs: 2 to 3 s each on 4 vCPUs (AMD EPYC), summing to 92 s.", "Its runs, timed or not, include those on the perfect crystal, and any on an element, but not those behind its hull of competing phases."]}}